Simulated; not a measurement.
{"formula": "CuSb2F12", "space_group": "P-1", "property": "relaxed structure and formation energy", "method": {"name": "r²SCAN+U+rVV10 (U = 3 eV on Cu)", "program": "dft", "known_error": "On oxides, oxysalts and halides of mono- and divalent Cu in our tests, each left out of the fit of its elements' energies, it missed measured formation enthalpies by 0.02 eV per atom on average. Its competing phases and elements may have used one too. Put on one zero, their energies agreed within 0.13 meV per atom in nine of ten, but about one magnetic run in fifty ended in another state."}, "notes": ["A learned potential took the relaxation's first steps, and DFT finished it. No distortion of lower symmetry was looked for, except any that an order of spins or orbitals brings, so the crystal may be unstable against one.", "The values with spin–orbit coupling rest on a further run, with no atom moved and the spins started along c. All the others leave it out.", "The hull is built from a list of measured and predicted phases of these elements, in the same method. Most of those were relaxed by a learned potential and then loosely by DFT, which in a few left the potential's cell as it was.", "The energies of the metals with a U, and of O₂, F₂ and Cl₂, each have a shift that is fitted to measured formation enthalpies.", "A label such as F1 counts that element's sites, in the structure's order.", "The formation energy is relative to Cu's fitted energy, rhombohedral Sb and F₂'s fitted energy.", "Our list of phases has no other structure of this formula, so none was compared.", "Its gap is called direct or indirect in the zone of the magnetic cell, which is twice as large as the crystal's primitive cell and folds its bands.", "In our tests on five chlorides and bromides, the gap in r²SCAN with a U was up to 1.5 eV too narrow. We have tested no fluoride, whose gap may be several eV too narrow.", "r²SCAN+U+rVV10 can choose the wrong magnetic order, or give one to a crystal that really has none."], "caution": "Some of these results are doubtful; see the notes after them.", "values": {"formation_energy_eV_per_atom": -2.356, "energy_above_hull_meV_per_atom": 0, "band_gap_eV": 3.03, "gap_is_direct": true, "least_direct_gap_eV": 3.03, "density_g_per_cm3": 4.67, "volume_Å3_per_atom": 12.69, "magnetic_order": "antiferromagnetic", "kind_of_order_is_decided_in_this_method": false, "net_moment_μB_per_formula_unit": 0.0, "formation_energy_with_spin_orbit_eV_per_atom": -2.35, "band_gap_with_spin_orbit_eV": 3.02, "dimensions_of_bonding": 2, "is_polar": false, "nearest_neighbours_Å": {"Sb–F": 1.85, "Cu–F": 1.9}, "neighbours": {"Cu": "6 F (2 at 1.90, 2 at 2.05 and 2 at 2.11 Å) [CuF₆ octahedron, uneven bonds, angles 87 to 93°]", "Sb": "6 F at 1.85 to 2.00 Å [SbF₆ octahedron, angles 83 to 98°]", "F1, F3 and F5": "1 Sb at 1.85 to 1.86 Å", "F2, F4 and F6": "1 Cu at 1.90 to 2.11 Å and 1 Sb at 1.92 to 2.00 Å (Cu–F–Sb 136 to 145°)"}, "shortest_distances_of_other_pairs_Å": {"Cu–Sb": 3.62}, "lowest_mixture_of_other_formulas": [{"formula": "CuSbF7", "space_group": "Imma", "share_of_atoms": 0.6, "formation_energy_eV_per_atom": -2.275, "structure_is_by_analogy": true}, {"formula": "SbF5", "space_group": "I4/m", "share_of_atoms": 0.4, "formation_energy_eV_per_atom": -2.413, "structure_is_by_analogy": true}], "energy_above_that_mixture_meV_per_atom": -25}, "structure": {"cell": {"a": 4.891, "b": 5.3, "c": 8.535, "alpha": 74.37, "beta": 89.57, "gamma": 64.24}, "sites": [["Cu", "1a", 0, 0, 0], ["Sb", "2i", 0.228, 0.5115, 0.7321], ["F", "2i", 0.1921, 0.2614, 0.2828], ["F", "2i", 0.1942, 0.2487, 0.9403], ["F", "2i", 0.1958, 0.254, 0.631], ["F", "2i", 0.2735, 0.7275, 0.8727], ["F", "2i", 0.2985, 0.7457, 0.549], ["F", "2i", 0.3416, 0.7356, 0.2022]], "relaxed_in": "r²SCAN+U+rVV10 (U = 3 eV on Cu)", "before_relaxation": {"source": "a guess, made by putting other elements into another crystal's structure, and relaxing or resizing it with learned potentials", "space_group": "P-1", "cell": {"a": 5.062, "b": 5.273, "c": 8.775, "alpha": 76.68, "beta": 89.33, "gamma": 63.97}, "sites": [["Cu", "1a", 0, 0, 0], ["Sb", "2i", 0.2352, 0.5006, 0.7382], ["F", "2i", 0.1734, 0.2698, 0.281], ["F", "2i", 0.1911, 0.2472, 0.9349], ["F", "2i", 0.2164, 0.2401, 0.6323], ["F", "2i", 0.257, 0.7313, 0.8827], ["F", "2i", 0.3102, 0.7368, 0.5693], ["F", "2i", 0.3505, 0.7312, 0.1958]]}}, "notes_on_the_results": {"notes": ["The lowest orders that were compared lie within 1 meV per magnetic atom of each other, so in this method the crystal would order only below about 10 K, if at all, unless other pairs of spins couple more strongly.", "The strongest bonds, judged by their lengths, form layers, and the shortest contact between those is F–F at 2.84 Å.", "The magnetic order is undecided, since the lowest states are too close to rank with confidence.", "The gap depends on the order: in r²SCAN+U+rVV10 and on the same k-points, another state, with a net moment of 1.0 μB per formula unit, has a gap that is 0.20 eV narrower.", "Occupations of the d shells' natural orbitals, out of 1 for each spin, with U = 3 eV on Cu: Cu, majority 1.00, 0.99 × 4 and minority 1.00 × 2, 0.99 × 2, 0.16.", "The electrons with a U may settle in several states, and this is the lowest that a search found in this cell."]}, "run_times": {"relaxation_and_ground_state": ["The learned potential PET-MAD, first guess at the structure, which DFT may not use (15 atoms): 14 s on 4 vCPUs (AMD EPYC).", "r²SCAN+U+rVV10 single point, 11 runs (spin-polarised): from 9 s (15 atoms, 60 k-points) to 13 s (30 atoms, 16 k-points, light settings) on 16 vCPUs (AMD EPYC), summing to 1.9 min.", "r²SCAN+U+rVV10 single point, 2 runs (15 atoms, 32 k-points, light settings): 9 s and 17 s (spin-polarised) on 4 vCPUs (AMD EPYC).", "r²SCAN+U+rVV10 search for the lowest filling of the orbitals (15 atoms, 18 k-points, spin-polarised, light settings): 65 s on 4 vCPUs (AMD EPYC).", "r²SCAN+U+rVV10 search for the lowest filling of the orbitals (30 atoms, 12 k-points, spin-polarised, light settings): 17 s on 16 vCPUs (AMD EPYC).", "r²SCAN+U+rVV10 relaxation, 4 runs (spin-polarised): from 27 s (15 atoms, 60 k-points, 10 steps) to 53 s (30 atoms, 128 k-points, 2 steps) on 16 vCPUs (AMD EPYC), summing to 2.5 min.", "r²SCAN+U+rVV10 single point with band energies, 3 runs (30 atoms, spin-polarised): from 16 s (16 k-points, bands at 15 k-points) to 73 s (128 k-points, bands at 109 k-points) on 16 vCPUs (AMD EPYC), summing to 2.5 min.", "r²SCAN+U+rVV10+SOC single point with band energies (30 atoms, 16 k-points, bands at 15 k-points): 4.0 min on 16 vCPUs (AMD EPYC).", "Together these used 3.1 vCPU-hours."]}}